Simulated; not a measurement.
{"formula": "Li2In2TeS3", "space_group": "C2", "property": "effective masses", "method": {"name": "r²SCAN+rVV10 without spin–orbit coupling or phonons, as the bare bands' conductivity masses, averaged over each edge's carriers at 300 K", "program": "The DFT code and BoltzTraP2 26.3.1", "known_error": "In our tests against HSE06 with spin–orbit coupling, r²SCAN's mean masses were 8% off for the electrons of 12 semiconductors and 13% off for the holes of nine, which were mostly too light."}, "notes": ["A carrier's mass is the harmonic mean over directions.", "The distance to the next band is the least at one k-point, among the states within 0.1 eV of the edge.", "Spin–orbit coupling on its heavy atoms can change the masses markedly.", "The remaining notes are on the crystal's structure and ground state.", "The gap in r²SCAN+rVV10 is typically 20 to 30% too narrow, by our tests."], "structure": {"cell": {"a": 12.818, "b": 5.789, "c": 5.956, "beta": 116.59}, "sites": [["Li", "4c", 0.1426, 0, 0.8621], ["In", "4c", 0.127, 0.4575, 0.388], ["Te", "2a", 0, 0.7522, 0], ["S", "2b", 0, 0.2079, 0.5], ["S", "4c", 0.2498, 0.7157, 0.7446]], "relaxed_in": "r²SCAN+rVV10", "starting_structure": "a calculated one, made by putting other elements into a structure from the Materials Project or the Crystallography Open Database and relaxing it with the learned potential PET-OMat"}, "values": {"electron_mass_mₑ": 0.31, "electron_masses_by_direction_mₑ": {"at 20° from a": 0.3, "along b": 0.31, "at 20° from the normal to the ab plane": 0.34}, "electron_density_of_states_mass_mₑ": 0.3, "effective_density_of_conduction_states_at_300_K_per_cm3": 4.1e+18, "conduction_bottom_at": "Γ", "distance_to_the_next_conduction_band_eV": 1.01, "hole_mass_mₑ": 0.92, "hole_masses_by_direction_mₑ": {"at 17° from a": 0.41, "along b": 1.6, "at 17° from the normal to the ab plane": 5.6}, "hole_density_of_states_mass_mₑ": 1.4, "effective_density_of_valence_states_at_300_K_per_cm3": 4.1e+19, "valence_top_at": "Γ", "distance_to_the_next_valence_band_eV": 0.15}, "ground_state": {"method": "r²SCAN+rVV10", "program": "dft", "energy_above_hull_meV_per_atom": 20, "magnetic_order": "none"}, "run_times": {"this_property": ["r²SCAN+rVV10 single point with band energies (8 atoms, 48 k-points, bands at 72 k-points): 11 s on 4 vCPUs (AMD EPYC).", "r²SCAN+rVV10 single point with band energies, 4 runs (8 atoms, 48 k-points): from 6 s (bands at 288 k-points) to 22 s (bands at 320 k-points) on 16 vCPUs, summing to 53 s.", "BoltzTraP2, band interpolation and Boltzmann transport (8 atoms, 4 bands, 595 irreducible k-points): 6 s on 4 vCPUs (AMD EPYC).", "Together these used 15 vCPU-minutes."]}}